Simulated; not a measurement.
{"formula": "MgTiO3", "space_group": "R-3", "property": "how the gap and the moments change with volume and pressure", "method": {"name": "a calculation under pressure, starting from the crystal as relaxed in PBE+D3", "program": "our DFT code", "run_in": "PBE+D3", "as_run": ["Our DFT code calculated the response to pressure, in PBE+D3."], "in_general": "The crystal is held at 2% less and more volume, or 1% if its gap is narrow, with its shape and atoms relaxed, in the ground state's own method and magnetic order. The gap is that method's own, and not a hybrid's. No slope counts where the two sides differ widely, as when another band edge or spin state takes over. Our DFT code or VASP gives each cell's forces, stress, moments and levels. Our DFT code relaxes the atoms, and our own scripts do so for VASP, whose stress they correct for its cutoff. They also choose the cells and take differences."}, "structure": {"cell": {"a": 5.062, "c": 13.88}, "sites": [["Mg", "6c", 0, 0, 0.1451], ["Ti", "6c", 0, 0, 0.3565], ["O", "18f", 0.0176, 0.3713, 0.9198]], "relaxed_in": "PBE+D3", "starting_structure": "a measured one from the Crystallography Open Database"}, "values": {"gap's_slope_with_the_logarithm_of_the_volume_in_eV": -1.68, "gap's_slope_with_pressure_in_meV_per_GPa": 10.0, "least_direct_gap's_slope_with_the_logarithm_of_the_volume_in_eV": -1.78, "growth_of_the_moments_for_1%_more_volume_in_%": null, "bulk_modulus_under_hydrostatic_pressure_in_GPa": 168}, "notes_on_the_results": {"notes": ["Our DFT code calculated the response to pressure, in PBE+D3.", "Under pressure: with 2% less and more volume (steps of 0.02 in ln V), and the shape and atoms relaxed, the pressure changes by +3.52 and −3.21 GPa, which is a bulk modulus of 168 GPa. Each 1% of volume changes a by 0.28% and c by 0.44%.", "The PBE+D3 gap changes by +35 meV when squeezed and by −32 meV when stretched, so dE/d ln V is −1.68 eV and dE/dP is 10.0 meV per GPa.", "The least direct gap changes by +37 meV when squeezed and by −34 meV when stretched, so its dE/d ln V is −1.78 eV and its dE/dP is 10.6 meV per GPa."]}, "run_times": {"this_calculation": ["Our DFT code, PBE+D3 relaxation in a fixed cell, 5 runs (10 atoms, 432 k-points): from 2 s (1 step) to 22 s (5 steps) on 16 vCPUs (Intel Xeon), summing to 69 s.", "Our DFT code, PBE+D3 single point with band energies, 3 runs (10 atoms, 98 k-points): from 3 s to 8 s (both of those: bands at 45 k-points) on 4 vCPUs, summing to 14 s.", "Together these used 19 vCPU-minutes."]}}